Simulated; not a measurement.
{"formula": "PbTh(AsO4)2", "space_group": "C2/m", "property": "electric field gradients and quadrupole couplings", "method": {"name": "r²SCAN", "program": "dft", "known_error": "In our tests on 74 crystals, 83 quadrupole couplings of various elements lay typically 10% from the measured ones, and within 25% four times in five, though small ones can be far off."}, "notes": ["The gradients are for atoms at rest. Vzz is the tensor's principal value of largest size. A coupling is the size of eQVzz/h, for the isotope's tabulated quadrupole moment Q (Stone, IAEA, INDC(NDS)-0833, 2021). A site's number counts its element's sites in the structure's order.", "Spin–orbit coupling is left out, which can move the gradients at and beside Pb and Th. In our tests it moved some heavy elements' by next to nothing, and Bi's in Bi₂Se₃ by over half.", "We haven't compared a gradient at Pb and Th with measurement, so the known error doesn't cover it.", "The remaining notes are on the crystal's structure and ground state.", "The gap in r²SCAN is typically 20 to 30% too narrow, by our tests.", "With spin–orbit coupling a gap in r²SCAN is usually too narrow, so it needn't be nearer the real one than the gap without."], "structure": {"cell": {"a": 8.473, "b": 5.764, "c": 8.072, "beta": 89.03}, "sites": [["Pb", "2a", 0, 0, 0], ["Th", "2c", 0, 0, 0.5], ["As", "4i", 0.3749, 0, 0.2531], ["O", "4i", 0.2602, 0, 0.4279], ["O", "4i", 0.2888, 0, 0.0712], ["O", "8j", 0.0134, 0.2556, 0.7263]], "relaxed_in": "r²SCAN", "starting_structure": "a calculated one from the Alexandria database"}, "values": {"sites": {"Pb": {"Vzz_1e21_V_per_m2": -18.5, "asymmetry": 0.44}, "Th": {"Vzz_1e21_V_per_m2": -52.7, "asymmetry": 0.34, "isotope": "229Th", "quadrupole_coupling_size_MHz": 3960, "highest_NQR_line_MHz": 1162}, "As": {"Vzz_1e21_V_per_m2": -7.98, "asymmetry": 0.35, "Vzz_axis": "towards a neighbouring O", "isotope": "75As", "quadrupole_coupling_size_MHz": 60.0, "highest_NQR_line_MHz": 30.6}, "O1": {"Vzz_1e21_V_per_m2": 11.9, "asymmetry": 0.12, "isotope": "17O", "quadrupole_coupling_size_MHz": 7.38, "highest_NQR_line_MHz": 2.21}, "O2": {"Vzz_1e21_V_per_m2": 13.9, "asymmetry": 0.24, "isotope": "17O", "quadrupole_coupling_size_MHz": 8.62, "highest_NQR_line_MHz": 2.56}, "O3": {"Vzz_1e21_V_per_m2": 11.4, "asymmetry": 0.17, "isotope": "17O", "quadrupole_coupling_size_MHz": 7.04, "highest_NQR_line_MHz": 2.1}}}, "ground_state": {"method": "r²SCAN", "program": "dft", "energy_above_hull_meV_per_atom": 35, "magnetic_order": "none"}, "notes_on_the_results": {"notes": ["By Löwdin's projections, As's p orbital along the axis of Vzz holds 0.66 electrons, and the two across it 0.67 each on average. These counts move charge from anions to cations, so they compare only between sites with like neighbours, and to about 0.03 electron. In our tests an imbalance of under 0.2 electron followed the gradient poorly."]}, "run_times": {"this_property": ["r²SCAN single point with electric field gradients (12 atoms, 240 k-points): 21 s on 4 vCPUs (Intel Xeon).", "r²SCAN single point (12 atoms, 240 k-points): 30 s on 4 vCPUs (Intel Xeon).", "Together these used 3.4 vCPU-minutes."]}}